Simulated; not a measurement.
{"material": "rutile TiO₂ with 4 Y for Ti and 2 O vacancies in 8 formula units, in the lowest arrangement found, stress-free", "wanted": "its energy against competing phases", "series": ["rutile TiO₂ with 4 M for Ti and 2 O vacancies in 8 formula units, in the lowest arrangement found, stress-free: M changes", "rutile TiO₂ with n times 2 Y for Ti and 1 O vacancy, in the lowest arrangement found, stress-free: the share changes"], "method": "Plane-wave PAW DFT in VASP 6.6.1 (a patched build, r10 and r13), at 0 K and without spin, in a neutral periodic cell, Ti₄Y₄O₁₄. It has a cutoff of 600 eV, mostly the GW potentials, a correction for Pulay stress, and 16 k-points, moved a quarter of a step off Γ. The learned potential PET-MAD relaxed all 228 distinct arrangements of the added and missing atoms. It then searched for distortions from 222 shaken starts, and PBEsol relaxed its lowest 2 minima and went on from the lowest. The arrangements had two searches, of which the second and longer favoured symmetric ones, and replaced the first only if PBEsol put it 3 meV per formula unit lower. As the cell repeats, its added Y atoms form an endless network of sites under 4.7 Å apart. Each functional relaxed the atoms and the lattice itself, and went on downhill wherever a vibration at Γ was unstable, alone or with a strain, whose stiffness was taken from the learned potential. So only distortions with this cell's period were tried. Each other phase has its own search and relaxations, in a cell and on a k-mesh of its own. The α-PbO₂-type and brookite cells had no test of their vibrations in DFT. PBEsol had put another form of the anatase cell, with 1.3% less volume, within 3 meV per formula unit of its own, so r²SCAN+rVV10 and the LDA then relaxed it too. Each functional's values are for the lowest minimum of this phase that it reached, to within 0.5 meV per formula unit, and any force constants that it takes from PBEsol are for PBEsol's own relaxation of that form or of its start. HSE06's energies are for the r²SCAN+rVV10 structures, as PBEsol's on a fine k-mesh plus the hybrid's change from it on a coarse one. For the anatase cell it has the lower of two: on the form that r²SCAN+rVV10 kept, and on that functional's relaxation of the one that PBEsol had chosen.", "definitions": "A formula unit is that of the undoped host, TiO₂, with its share of any added or missing atoms. Energies have no zero-point or thermal part, and no surfaces. A cell's framework is the bonds of the cations on Ti's sites, up to 1.3 times each one's mean length. The cell counts as its phase while it keeps most of the ideal framework's bonds, gains few others, and keeps roughly its shape, so it may be tilted, distorted, or rebuilt around a dopant. Coordinations are Hoppe's effective ones.", "known_errors": ["Against measurements, where the first method is judged by marks that were set beforehand.", "The enthalpy from undoped rutile to anatase, brookite and α-PbO₂-type TiO₂, in r²SCAN+rVV10, PBEsol, the LDA and HSE06: 3 changes are off by 169%, 287%, 240% and 305% of their mean size (mark 50%); the sign is right in 0, 0, 0 and 0 of 3 (mark 100%). That misses.", "Every method here puts undoped anatase, brookite and α-PbO₂-type TiO₂ below rutile, though all three are measured to lie above it.", "In four cases, finer k-meshes moved these energies by up to 1.5 meV per formula unit (6% of that difference), and HSE06's by up to 4 meV (1% of that one).", "A doped cell is one arrangement, and not an average over them. So the arrangement, and the cell's shape, can decide the sign of a change, and of a trend with the share.", "The learned potential slightly favours polar forms. Of the first 135 cells that were searched again from another seed, two ended lower, by 1 and 4 meV per formula unit. "], "doubts": ["Some of these results are doubtful; see the notes after them."], "the anatase phase's energy over the rutile one's, in meV per formula unit": {"PBEsol": -240.4, "methods_agree_on_the_sign": "only one method"}, "the α-PbO₂-type phase's energy over the rutile one's, in meV per formula unit": {"PBEsol": -22.5, "methods_agree_on_the_sign": "only one method"}, "the brookite phase's energy over the rutile one's, in meV per formula unit": {"PBEsol": -140.4, "methods_agree_on_the_sign": "only one method"}, "changes": {"from": "rutile TiO₂, stress-free", "the anatase phase's energy over the rutile one's, in meV per formula unit": {"PBEsol": -177.6, "methods_agree_on_the_sign": "only one method"}, "the α-PbO₂-type phase's energy over the rutile one's, in meV per formula unit": {"PBEsol": -0.1, "methods_agree_on_the_sign": "only one method"}, "the brookite phase's energy over the rutile one's, in meV per formula unit": {"PBEsol": -99.1, "methods_agree_on_the_sign": "only one method"}}, "each_phase_in_r²SCAN+rVV10": {"rutile": {"no_value": {"r²SCAN+rVV10": "In r²SCAN+rVV10 it relaxed into another structure. Its framework lost 2 of its 42 bonds and gained 9, and its cell stretched 55% more one way than another.", "LDA": "In the LDA it relaxed into another structure. Its framework lost 1 of its 42 bonds and gained 9, and its cell stretched 50% more one way than another.", "HSE06": "In r²SCAN+rVV10 it relaxed into another structure. Its framework lost 2 of its 42 bonds and gained 9, and its cell stretched 55% more one way than another."}}, "anatase": {"space_group": "P2_1/c", "a_b_c_A": [3.678, 3.906, 11.0], "volume_per_formula_unit_A3": 39.4, "mean_bond_A_and_coordination": {"Y": [2.265, 6.0], "Ti": [1.82, 4.0]}, "framework's_bonds": {"ideal": 42, "lost": 6, "new": 4}, "largest_shift_from_an_ideal_site_A": 1.55, "HSE06_gap_eV": 5.69}, "α-PbO₂-type": {"no_value": {"r²SCAN+rVV10": "In r²SCAN+rVV10 it relaxed into another structure. Its framework lost 0 of its 42 bonds and gained 18, and its cell stretched 62% more one way than another.", "LDA": "In the LDA it relaxed into another structure. Its framework lost 0 of its 42 bonds and gained 18, and its cell stretched 62% more one way than another.", "HSE06": "In r²SCAN+rVV10 it relaxed into another structure. Its framework lost 0 of its 42 bonds and gained 18, and its cell stretched 62% more one way than another."}}, "brookite": {"space_group": "P2_1/c", "a_b_c_A": [10.716, 5.59, 5.413], "volume_per_formula_unit_A3": 39.79, "mean_bond_A_and_coordination": {"Y": [2.303, 6.5], "Ti": [1.811, 3.9]}, "framework's_bonds": {"ideal": 42, "lost": 2, "new": 4}, "largest_shift_from_an_ideal_site_A": 1.24, "HSE06_gap_eV": 3.98}}, "notes_on_the_results": {"doubts": ["From some starts the learned potential relaxed the rutile cell into another structure, which it put about 301 meV per formula unit lower, so that cell is probably only metastable.", "The anatase cell ends in another form in r²SCAN+rVV10 than in PBEsol and the LDA, so their values are for different structures, in which some distances differ by about 0.4 Å or more, even at one volume.", "From some starts the learned potential relaxed the anatase cell into another structure, which it put about 52 meV per formula unit lower, so that cell is probably only metastable.", "The anatase cell is partly rebuilt, since in r²SCAN+rVV10 its framework has 4 bonds that the ideal phase lacks.", "The anatase cell is partly rebuilt, since in PBEsol and the LDA its framework has 5 bonds that the ideal phase lacks.", "From one start PBEsol relaxed the α-PbO₂-type cell into another structure, 100 meV per formula unit lower.", "From some starts the learned potential relaxed the α-PbO₂-type cell into another structure, which it put about 388 meV per formula unit lower, so that cell is probably only metastable.", "From some starts the learned potential relaxed the brookite cell into another structure, which it put about 125 meV per formula unit lower, so that cell is probably only metastable.", "The brookite cell is partly rebuilt, since its framework has 4 bonds that the ideal phase lacks."]}, "run_times": ["a search with the learned potential PET-MAD, 4 runs (22 atoms): 346 to 438 s each on 16 vCPUs (AMD EPYC).", "a search with the learned potential PET-MAD, 4 runs (22 atoms): 370 to 608 s each on 32 vCPUs (AMD EPYC, Intel Xeon).", "PBEsol relaxation in VASP, 20 runs (22 atoms): 78 to 1,058 s each on 16 vCPUs (AMD EPYC, Intel Xeon).", "PBEsol forces on displaced atoms in VASP, 13 runs (22 atoms): 627 to 1,659 s each on 16 vCPUs (AMD EPYC, Intel Xeon).", "r²SCAN+rVV10 relaxation in VASP, 18 runs (22 atoms): 498 to 1,380 s each on 16 vCPUs (AMD EPYC, Intel Xeon).", "LDA relaxation in VASP, 7 runs (22 atoms): 90 to 1,242 s each on 16 vCPUs (AMD EPYC, Intel Xeon).", "PBEsol permittivity and Born charges by perturbation theory in VASP, 3 runs (22 atoms): 653 to 1,991 s each on 16 vCPUs (AMD EPYC, Intel Xeon).", "PBEsol relaxation under constant forces in VASP, 2 runs (22 atoms): 275 to 295 s each on 16 vCPUs (AMD EPYC).", "PBEsol levels on a fine mesh in VASP, 4 runs (22 atoms): 299 to 386 s each on 16 vCPUs (AMD EPYC).", "a relaxation with the learned potential PET-MAD, 4 runs (22 atoms): 33 to 38 s each on 8 vCPUs (Intel Xeon).", "r²SCAN+rVV10 forces on displaced atoms in VASP, 5 runs (22 atoms): 566 to 1,068 s each on 16 vCPUs (AMD EPYC, Intel Xeon).", "LDA forces on displaced atoms in VASP, 2 runs (22 atoms): 220 to 595 s each on 16 vCPUs (AMD EPYC).", "HSE06 single point in VASP, 3 runs (22 atoms): 487 to 801 s each on 32 vCPUs (AMD EPYC, Intel Xeon)."]}